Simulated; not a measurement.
{"formula": "Nb6Fe7", "space_group": "R-3m", "property": "magnetic moments under pressure", "method": {"name": "r²SCAN, from cells of slightly less and more volume with the shape and atoms relaxed, at 0 K", "program": "dft", "known_error": "In our tests of r²SCAN on three strongly magnetic metals, the net moment's fall with pressure was within 12% of the measured one in two of them, but three times too small in YFe₂, and in 29 crystals whose d ln m/d ln V was 1 or more, another meta-GGA found no magnetic order in half, and typically differed by a factor of two in the rest."}, "notes": ["The remaining notes are on the crystal's structure and ground state.", "r²SCAN can give a metal moments that are too large, or that the real one lacks, and can choose the wrong order."], "structure": {"cell": {"a": 4.924, "c": 26.894}, "sites": [["Nb", "6c", 0, 0, 0.1683], ["Nb", "6c", 0, 0, 0.3491], ["Nb", "6c", 0, 0, 0.4528], ["Fe", "3a", 0, 0, 0], ["Fe", "18h", 0.1673, 0.8327, 0.9252]], "relaxed_in": "r²SCAN", "starting_structure": "a calculated one from the Materials Project"}, "values": {"log_moment_slope_with_log_volume": 1.3, "hydrostatic_bulk_modulus_GPa": 174}, "ground_state": {"method": "r²SCAN", "program": "dft", "energy_above_hull_meV_per_atom": 0, "magnetic_order": "antiferromagnetic"}, "notes_on_the_results": {"notes": ["With 2% less and more volume (steps of 0.02 in ln V), and the shape and atoms relaxed, in the same magnetic order, the pressure changes by +3.64 and −3.34 GPa, which is a bulk modulus of 174 GPa. Each 1% of volume changes a by 0.32% and c by 0.36%.", "The integral of the spin density's size, which is 1.56 μB per atom, changes by −2.64% when squeezed and by +2.54% when stretched, so d ln m/d ln V is 1.30."]}, "run_times": {"this_property": ["r²SCAN relaxation in a fixed cell, 5 runs (26 atoms, 256 k-points, spin-polarised): from 56 s (3 steps) to 1.9 min (4 steps) on 16 vCPUs (AMD EPYC), summing to 6.2 min."]}}